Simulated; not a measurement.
{"material": "amorphous SiO₂/largely crystalline HfO₂ with an oxide layer of 75% B and 25% La", "family": "dipole layers between amorphous silica and largely crystalline hafnia", "design": {"dopant": "B", "codopant": "La", "share": 25}, "added_cations_1e14_per_cm2": {"B": 5.44, "La": 1.81}, "method": "Learned potentials made this structure. NEP89 quenched the two films, and PET-MAD relaxed them, and then, with every mass set to 25 u, melted the middle of the stack at 5000 K, held it at 3200 K for 4.5 ps, cooled it to 1400 K in 9 ps and then to 100 K, and relaxed it. r²SCAN at 500 eV (PAW, Γ point, dipole correction) then relaxed it for up to 12 steps, towards 0.12 eV/Å. Atoms tagged 0 stayed where the potentials put them, and those tagged 2 moved as one body. The undoped stacks' and crystalline oxides' values were calculated beforehand in the DFT code, with the same PAW files. A threshold shift is the vacuum step of a blank, which is the same stack with a layer of HfO₂, less this stack's.", "check_against_measurements": "This method missed its check: for six elements, differences between mean shifts were 0.32 V off, where 0.25 was allowed and predicting no change gives 0.44. That supports a large change's direction, and not its size. The other quantities are unchecked.", "limits": "There is no silicon channel, gate metal or fixed charge, and the layer was put at the interface by hand. The potentials have no explicit long-range electrostatics. PET-MAD's energies favour large dipoles more than r²SCAN's do, so it probably exaggerates differences between layers. The slab's free faces can set its gap. The melt's height is fixed by an assumed volume for each oxide, which the added thickness mostly repeats.", "note": "This is one small glass. Its step scatters from glass to glass by 0.6 to 1.2 V, depending on the layer, so only the mean of many is a prediction. A state's shares are as the DFT code divides it among the atoms, and another division would give other shares.", "zero_of_the_shifts": "The blank only adds HfO₂ to HfO₂, which should shift nothing, yet its vacuum step lies 0.26 ± 0.05 V from that of the stack with no layer, for an unknown cause. So the zero of these shifts is unsure by about that much, and those from the blank were mostly more negative than the measured ones.", "threshold_shift_of_all_cells_V": {"mean": -0.348, "standard_error": 0.078, "cells": 126, "mean_from_the_stack_with_no_layer": -0.085}, "r2SCAN": {"vacuum_step_hafnia_less_silica_eV": -0.061, "slab_gap_eV": 4.278, "highest_filled_state_shares": {"O": 0.94, "Si": 0.0, "Hf": 0.05, "B": 0.01, "La": 0.0}, "lowest_empty_state_shares": {"O": 0.73, "Si": 0.26, "Hf": 0.0, "B": 0.0, "La": 0.01}, "threshold_shift_V": -1.229, "largest_force_left_eV_per_angstrom": 0.074, "dopants": {"B": {"effective_coordination_number": 2.98, "oxygen_bond_angstrom": 1.376, "share_of_its_oxygens_on_Si": 0.0, "share_of_its_oxygens_on_Hf": 0.8}, "La": {"effective_coordination_number": 4.89, "oxygen_bond_angstrom": 2.406, "share_of_its_oxygens_on_Si": 0.09, "share_of_its_oxygens_on_Hf": 0.91}}, "Si_O_Si_bridges": 48, "oxygens_on_one_Si": 0, "O_O_bonds": 0}, "structure_from_the_learned_potentials": {"cell_angstrom": [10.5, 10.5, 29.0], "elements": "O O O Si O Si Si Si Si O O O Si O O Si O O Si O Si O O Si O Si O Si O Si O O O O O Si O O Si O Si O O O O O O Si O O O O O O O Si O Si Si Si Si O Si O O O O O Si O O O O Hf O Hf Hf O O O O O O O O O Hf Hf O O O Hf O Hf O O O O Hf O Hf O O O Hf O Hf Hf O O O O Hf Hf Hf O Hf Hf O Hf O O O Hf Hf Hf O O O Hf O Hf O O O O O O O O Hf O O O O O B La La O O B O O O B B O B O O B O O", "tags": "10100111100101111100001100001000111111010101001000010001111010110101010022122122122221112121112222212211211121221221111211112212122111212111122211111111111111111111", "positions_angstrom": [[2.942, 5.306, 10.168], [8.64, 5.703, 7.607], [2.186, 9.797, 9.26], [5.654, 4.928, 6.797], [6.681, 10.021, 8.906], [5.957, 0.935, 9.163], [0.637, 4.247, 11.878], [2.631, 6.321, 11.417], [1.655, 4.836, 9.273], [6.353, 4.644, 8.243], [8.553, 8.902, 7.488], [0.895, 2.717, 12.339], [1.719, 0.686, 8.588], [9.828, 0.873, 15.567], [7.823, 6.213, 11.933], [9.251, 10.285, 11.5], [4.598, 0.697, 10.027], [0.277, 0.226, 11.867], [2.967, 1.622, 6.018], [2.766, 3.223, 5.707], [8.082, 9.222, 8.986], [2.188, 3.916, 8.076], [7.925, 7.837, 9.828], [1.354, 1.396, 11.489], [8.873, 7.211, 5.459], [7.969, 4.474, 8.453], [9.904, 9.843, 5.447], [2.728, 4.519, 6.661], [9.637, 4.525, 12.421], [0.227, 0.651, 5.988], [0.451, 7.987, 6.829], [4.494, 1.259, 5.525], [7.326, 3.458, 12.171], [9.093, 10.163, 9.877], [8.354, 4.509, 10.006], [2.801, 8.33, 9.44], [1.352, 1.606, 9.876], [6.274, 8.23, 11.816], [8.563, 2.838, 6.065], [2.877, 1.227, 11.98], [8.208, 5.837, 6.036], [6.897, 1.897, 10.08], [2.876, 1.287, 7.613], [5.588, 1.413, 12.304], [8.455, 3.114, 7.679], [5.592, 3.574, 5.931], [4.09, 7.54, 16.109], [9.53, 8.482, 6.275], [0.432, 0.506, 7.604], [6.58, 5.996, 5.988], [1.726, 0.815, 5.326], [1.951, 7.618, 10.669], [4.114, 5.325, 6.922], [0.811, 6.047, 8.615], [7.326, 1.817, 5.65], [7.752, 7.751, 11.45], [4.198, 9.608, 12.201], [4.326, 0.616, 11.641], [4.708, 8.221, 11.559], [1.43, 6.865, 7.363], [7.006, 1.928, 11.697], [1.761, 5.754, 6.212], [8.226, 4.698, 11.601], [0.599, 4.17, 10.274], [8.563, 4.352, 5.38], [3.953, 6.894, 12.164], [5.712, 1.647, 7.764], [4.341, 8.275, 9.959], [5.797, 2.002, 6.193], [8.82, 8.819, 12.094], [2.737, 7.598, 7.993], [9.898, 2.016, 5.684], [8.194, 3.064, 21.86], [9.667, 10.063, 23.245], [2.685, 5.797, 15.449], [9.669, 3.063, 23.245], [1.83, 8.313, 22.142], [6.949, 8.329, 19.939], [0.463, 4.811, 23.613], [2.943, 6.563, 21.857], [6.605, 7.385, 17.508], [5.664, 6.565, 21.663], [8.522, 1.314, 23.673], [3.271, 4.813, 23.671], [8.192, 6.566, 21.861], [7.473, 4.653, 14.953], [5.025, 3.182, 19.697], [7.666, 6.453, 15.919], [0.462, 8.314, 23.616], [9.68, 4.416, 19.155], [5.663, 10.063, 21.664], [0.269, 10.198, 19.565], [1.325, 2.927, 15.188], [1.4, 4.671, 16.464], [0.417, 3.062, 21.657], [5.711, 1.313, 23.62], [2.945, 3.063, 21.857], [8.523, 8.315, 23.674], [4.417, 3.062, 23.247], [0.54, 10.154, 17.65], [7.08, 1.314, 22.149], [3.27, 1.314, 23.67], [4.942, 5.273, 15.961], [4.649, 5.139, 19.164], [7.082, 4.814, 22.147], [6.911, 1.602, 19.963], [6.29, 6.184, 19.09], [5.682, 8.89, 16.393], [0.414, 10.062, 21.658], [7.006, 4.528, 20.068], [0.415, 6.564, 21.658], [8.524, 4.816, 23.672], [0.246, 6.311, 19.486], [7.078, 8.315, 22.15], [1.832, 4.812, 22.142], [8.901, 7.208, 19.2], [6.163, 3.72, 16.159], [8.691, 0.428, 17.315], [10.027, 4.692, 16.035], [4.414, 10.063, 23.248], [1.182, 6.403, 17.754], [4.242, 1.366, 19.537], [1.557, 4.84, 20.105], [8.022, 3.22, 18.749], [1.831, 1.314, 22.141], [9.668, 6.564, 23.245], [8.815, 9.612, 19.131], [5.712, 4.813, 23.617], [7.33, 5.017, 17.602], [4.415, 6.562, 23.247], [5.666, 3.062, 21.663], [5.558, 10.434, 19.348], [3.505, 2.037, 15.301], [5.805, 2.041, 15.167], [3.27, 8.313, 23.669], [1.19, 8.349, 19.776], [0.462, 1.314, 23.613], [4.409, 9.205, 18.216], [1.633, 5.439, 12.37], [1.487, 1.247, 20.054], [0.722, 3.053, 19.448], [2.942, 10.064, 21.858], [8.191, 10.064, 21.861], [5.71, 8.313, 23.622], [1.688, 0.53, 15.203], [8.266, 0.963, 12.115], [3.939, 6.193, 15.8], [2.227, 8.521, 17.248], [9.347, 3.083, 14.783], [9.42, 7.228, 15.367], [8.582, 9.221, 16.26], [2.154, 1.846, 15.242], [8.125, 2.419, 16.835], [6.558, 7.765, 14.991], [1.801, 3.353, 17.872], [0.41, 0.054, 15.383], [8.234, 8.378, 19.365], [5.944, 2.946, 18.014], [4.679, 1.265, 15.303], [0.266, 9.174, 15.226], [4.718, 10.426, 15.47], [9.557, 8.542, 15.588], [9.58, 1.699, 18.911], [6.696, 10.432, 17.629]]}, "structure_after_r2SCAN": {"cell_angstrom": [10.5, 10.5, 29.0], "elements": "O O O Si O Si Si Si Si O O O Si O O Si O O Si O Si O O Si O Si O Si O Si O O O O O Si O O Si O Si O O O O O O Si O O O O O O O Si O Si Si Si Si O Si O O O O O Si O O O O Hf O Hf Hf O O O O O O O O O Hf Hf O O O Hf O Hf O O O O Hf O Hf O O O Hf O Hf Hf O O O O Hf Hf Hf O Hf Hf O Hf O O O Hf Hf Hf O O O Hf O Hf O O O O O O O O Hf O O O O O B La La O O B O O O B B O B O O B O O", "tags": "10100111100101111100001100001000111111010101001000010001111010110101010022122122122221112121112222212211211121221221111211112212122111212111122211111111111111111111", "positions_angstrom": [[2.926, 5.306, 10.177], [8.64, 5.703, 7.607], [2.185, 9.791, 9.241], [5.654, 4.928, 6.797], [6.681, 10.021, 8.906], [5.952, 0.932, 9.169], [0.618, 4.228, 11.85], [2.598, 6.324, 11.424], [1.652, 4.834, 9.272], [6.353, 4.644, 8.243], [8.553, 8.902, 7.488], [0.905, 2.715, 12.337], [1.719, 0.686, 8.588], [10.209, 0.958, 15.66], [7.835, 6.213, 11.926], [9.246, 10.29, 11.49], [4.593, 0.674, 10.028], [0.276, 0.218, 11.863], [2.967, 1.622, 6.018], [2.766, 3.223, 5.707], [8.082, 9.222, 8.986], [2.188, 3.916, 8.076], [7.91, 7.841, 9.827], [1.358, 1.383, 11.495], [8.873, 7.211, 5.459], [7.969, 4.474, 8.453], [9.904, 9.843, 5.447], [2.728, 4.519, 6.661], [9.619, 4.48, 12.391], [0.227, 0.651, 5.988], [0.451, 7.987, 6.829], [4.494, 1.259, 5.525], [7.265, 3.473, 12.15], [9.102, 10.161, 9.865], [8.347, 4.509, 10.005], [2.795, 8.325, 9.442], [1.356, 1.598, 9.879], [6.254, 8.201, 11.816], [8.563, 2.838, 6.065], [2.882, 1.224, 11.976], [8.208, 5.837, 6.036], [6.877, 1.904, 10.081], [2.876, 1.287, 7.613], [5.588, 1.38, 12.308], [8.455, 3.114, 7.679], [5.592, 3.574, 5.931], [4.468, 7.651, 16.116], [9.53, 8.482, 6.275], [0.432, 0.506, 7.604], [6.58, 5.996, 5.988], [1.726, 0.815, 5.326], [1.93, 7.616, 10.658], [4.114, 5.325, 6.922], [0.811, 6.047, 8.615], [7.326, 1.817, 5.65], [7.742, 7.751, 11.452], [4.174, 9.591, 12.195], [4.323, 0.598, 11.644], [4.689, 8.202, 11.568], [1.43, 6.865, 7.363], [6.993, 1.929, 11.703], [1.761, 5.754, 6.212], [8.2, 4.687, 11.606], [0.592, 4.142, 10.249], [8.563, 4.352, 5.38], [3.919, 6.886, 12.172], [5.712, 1.647, 7.764], [4.33, 8.254, 9.966], [5.797, 2.002, 6.193], [8.804, 8.83, 12.082], [2.737, 7.598, 7.993], [9.898, 2.016, 5.684], [8.455, 3.17, 21.914], [9.929, 10.169, 23.299], [3.042, 5.899, 15.542], [9.93, 3.169, 23.299], [2.091, 8.419, 22.196], [7.251, 8.459, 19.966], [0.725, 4.917, 23.666], [3.204, 6.669, 21.911], [6.973, 7.482, 17.511], [5.926, 6.671, 21.717], [8.784, 1.42, 23.727], [3.532, 4.919, 23.725], [8.453, 6.672, 21.915], [7.833, 4.723, 14.971], [5.362, 3.295, 19.72], [8.034, 6.525, 15.942], [0.724, 8.42, 23.67], [9.966, 4.514, 19.228], [5.924, 10.169, 21.718], [0.605, 10.284, 19.608], [1.713, 3.038, 15.221], [1.736, 4.772, 16.534], [0.678, 3.168, 21.711], [5.973, 1.418, 23.674], [3.207, 3.169, 21.911], [8.784, 8.421, 23.728], [4.678, 3.168, 23.301], [0.959, 10.206, 17.713], [7.342, 1.42, 22.203], [3.531, 1.42, 23.724], [5.328, 5.392, 15.93], [4.989, 5.265, 19.135], [7.343, 4.92, 22.201], [7.21, 1.732, 19.988], [6.644, 6.278, 19.095], [6.062, 8.977, 16.388], [0.675, 10.168, 21.712], [7.282, 4.602, 20.1], [0.676, 6.67, 21.712], [8.785, 4.922, 23.726], [0.538, 6.401, 19.553], [7.34, 8.42, 22.204], [2.094, 4.917, 22.196], [9.173, 7.284, 19.255], [6.492, 3.804, 16.168], [9.013, 0.511, 17.361], [10.366, 4.778, 16.1], [4.675, 10.168, 23.302], [1.484, 6.473, 17.822], [4.585, 1.476, 19.575], [1.843, 4.938, 20.157], [8.337, 3.31, 18.782], [2.092, 1.419, 22.195], [9.929, 6.67, 23.299], [9.153, 9.695, 19.163], [5.973, 4.918, 23.671], [7.675, 5.097, 17.626], [4.676, 6.668, 23.301], [5.928, 3.168, 21.717], [5.886, 10.536, 19.378], [3.886, 2.114, 15.366], [6.18, 2.153, 15.109], [3.531, 8.419, 23.723], [1.5, 8.424, 19.856], [0.724, 1.42, 23.667], [4.758, 9.308, 18.243], [1.582, 5.441, 12.352], [1.784, 1.353, 20.11], [1.012, 3.149, 19.51], [3.203, 10.169, 21.912], [8.453, 10.17, 21.915], [5.972, 8.419, 23.676], [2.049, 0.635, 15.207], [8.27, 0.977, 12.085], [4.312, 6.302, 15.827], [2.602, 8.552, 17.36], [9.699, 3.155, 14.868], [9.79, 7.314, 15.383], [8.959, 9.296, 16.313], [2.529, 1.946, 15.279], [8.44, 2.498, 16.866], [6.959, 7.848, 14.995], [2.089, 3.446, 17.932], [0.788, 0.143, 15.438], [8.54, 8.478, 19.406], [6.244, 3.054, 18.013], [5.071, 1.357, 15.288], [0.638, 9.267, 15.269], [5.14, 10.517, 15.422], [9.934, 8.626, 15.629], [9.895, 1.782, 18.933], [7.036, 10.519, 17.653]]}, "run_times": ["melt and quench of 2 cells with the learned potential PET-MAD, 64 runs (164 atoms): 2,804 to 8,060 s each on 4 vCPUs (AMD EPYC, Intel Xeon).", "r²SCAN relaxation, 128 runs (164 atoms): 140 to 1,223 s each on 16 vCPUs (AMD EPYC, Intel Xeon).", "HSE06 single point, 4 runs (164 atoms): 433 to 554 s each on 16 vCPUs (AMD EPYC)."]}